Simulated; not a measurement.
{"formula": "Ba4Ga4SnSe12", "space_group": "P-42_1c", "property": "lattice thermal conductivity", "of": {"temperature_K": 300}, "method": {"name": "the phonons' Boltzmann equation with three-phonon, four-phonon and isotope scattering, and wave-like tunnelling between branches, on forces from r²SCAN+rVV10", "program": "The DFT code, phono3py 4.13 and FourPhonon 1.3, with our own scripts for the force constants", "known_error": "In our test of r²SCAN near 300 K on 44 crystals that are bonded in three dimensions, it lay typically 13% above single crystals' measured values and 50% above polycrystals', and one in ten was off by a factor of 2."}, "notes": ["The conductivity is a mean over directions, for the perfect lattice as it is at 0 K, whether or not that survives to this temperature.", "The force constants were fitted to the forces in 36 randomly displaced supercells, with Born charges found by perturbation theory with r²SCAN.", "The strongest bonds set the cubic forces' share, which says little of a loosely held atom.", "The carriers' medians are weighted by the heat that each mode carries, and that of the free path needn't be the product of the other two. These medians follow whichever modes still carry the heat, so more scattering can raise them.", "Branches are counted from the lowest at each wavevector.", "The phonons' mesh has 81 wavevectors, and a listed mode's share of the heat is that of all its equivalent wavevectors together. The modes nearest Γ also stand for the longer waves that the mesh misses, so their shares, and those of the lowest frequencies, depend on the mesh.", "Tunnelling between branches is in the conductivity, and is left out of the shares of the heat and of the medians.", "An element's sites are numbered in the order in which the structure lists them.", "Wavevectors q are in the reciprocal axes of the conventional cell.", "The values leave out spin–orbit coupling.", "The remaining notes are on the crystal's structure and ground state.", "The gap in r²SCAN+rVV10 is typically 20 to 30% too narrow, by our tests.", "With spin–orbit coupling a gap in r²SCAN+rVV10 is usually too narrow, so it needn't be nearer the real one than the gap without."], "caution": "The crystal's structure or ground state is in some doubt; see the notes after the results.", "structure": {"cell": {"a": 13.663, "c": 6.487}, "sites": [["Ba", "8e", 0.0207, 0.3062, 0.4534], ["Ga", "8e", 0.1431, 0.7556, 0.9477], ["Sn", "2a", 0, 0, 0], ["Se", "8e", 0.0138, 0.6417, 0.9559], ["Se", "8e", 0.0919, 0.8947, 0.7422], ["Se", "8e", 0.1961, 0.794, 0.2924]], "relaxed_in": "r²SCAN+rVV10", "starting_structure": "a measured one from the Crystallography Open Database"}, "values": {"conductivity_W_per_m_K": 0.93, "conductivity_by_axis_W_per_m_K": {"a": 0.73, "b": 0.73, "c": 1.3}, "isotopically_pure_conductivity_W_per_m_K": 0.94, "conductivity_in_100_nm_grains_W_per_m_K": 0.75, "conductivity_by_axis_within_one_100_nm_grain_W_per_m_K": {"a": 0.59, "b": 0.59, "c": 1.1}, "frequency_below_which_heat_is_carried_in_100_nm_grains_cm-1": {"50%": 32, "90%": 80}, "percent_of_heat_by_the_lowest_three_branches_in_100_nm_grains": 50, "lattice_thermal_diffusivity_mm2_per_s": 0.67, "isochoric_heat_capacity_MJ_per_m3_K": 1.38, "heat_carriers": {"median_free_path_nm": 19, "median_speed_km_per_s": 1.5, "median_lifetime_ps": 12, "percent_of_heat_capacity_that_carries_half_the_heat": 0.74}, "frequency_below_which_heat_is_carried_cm-1": {"50%": 25, "90%": 68}, "percent_of_heat_by_frequency_cm-1": {"0 to 10": 8, "10 to 20": 26, "20 to 30": 23, "30 to 40": 15, "40 to 50": 12, "50 to 60": 4, "60 to 70": 4, "70 to 80": 2, "80 to 90": 2, "90 to 100": 1, "over 100": 5}, "percent_of_heat_by_branch": {"1": 24, "2": 22, "3": 14, "4": 3, "5": 4, "6": 5, "7 to 126": 29}, "modes_that_carry_the_most_heat": [{"branch": 1, "at": "q = (1/3, 0, 0)", "equivalent_wavevectors": 4, "frequency_cm-1": 15, "speed_km_per_s": 1.8, "lifetime_ps": 40, "percent_of_heat": 6.2}, {"branch": 2, "at": "q = (1/3, 0, 0)", "equivalent_wavevectors": 4, "frequency_cm-1": 17, "speed_km_per_s": 2.0, "lifetime_ps": 28, "percent_of_heat": 5.6}, {"branch": 2, "at": "q = (1/3, 0, 1/9)", "equivalent_wavevectors": 8, "frequency_cm-1": 19, "speed_km_per_s": 1.8, "lifetime_ps": 21, "percent_of_heat": 5.1}, {"branch": 1, "at": "q = (1/3, 0, 1/9)", "equivalent_wavevectors": 8, "frequency_cm-1": 19, "speed_km_per_s": 1.7, "lifetime_ps": 21, "percent_of_heat": 5.0}, {"branch": 3, "at": "q = (1/3, 0, 0)", "equivalent_wavevectors": 4, "frequency_cm-1": 24, "speed_km_per_s": 2.4, "lifetime_ps": 17, "percent_of_heat": 4.8}, {"branch": 3, "at": "q = (0, 0, 1/9)", "equivalent_wavevectors": 2, "frequency_cm-1": 21, "speed_km_per_s": 3.6, "lifetime_ps": 24, "percent_of_heat": 4.5}, {"branch": 2, "at": "q = (0, 0, 1/9)", "equivalent_wavevectors": 2, "frequency_cm-1": 10, "speed_km_per_s": 1.7, "lifetime_ps": 93, "percent_of_heat": 3.9}, {"branch": 1, "at": "q = (0, 0, 1/9)", "equivalent_wavevectors": 2, "frequency_cm-1": 10, "speed_km_per_s": 1.7, "lifetime_ps": 93, "percent_of_heat": 3.9}], "heat_capacity_weighted_anharmonic_linewidth_percent_of_frequency": 1.6, "cubic_forces_at_classical_thermal_displacements_percent_of_harmonic": 19, "four_phonon_percent_of_heat_carrying_phonons_scattering": 10, "tunnelling_percent_of_conductivity": 20}, "ground_state": {"method": "r²SCAN+rVV10", "program": "dft", "energy_above_hull_meV_per_atom": 0, "magnetic_order": "none"}, "notes_on_the_results": {"notes": ["The conductivity would be 9% higher without four-phonon scattering, and unchanged in the relaxation-time approximation.", "Our own correction for the longest sound waves, which phono3py's mesh samples poorly, gives 14% of the conductivity.", "The grains' walls are taken to scatter every phonon. The conductivity in grains includes 0.19 W/(m K) of tunnelling, which was calculated again with the walls' scattering added to the modes' widths. The values by axis within one grain include tunnelling.", "Tunnelling isn't calculated again for the mean values without four-phonon scattering and with one isotope of each element, but is held at 0.19 W/(m K).", "By the fitted force constants, the lowest optical mode at Γ is 32 cm⁻¹, with 44% of its kinetic energy on Se (21% on Se3 and 13% on Se1), 38% on Ba and 12% on Ga; and the lowest mode of the waves that double the cell, at M, is 15 cm⁻¹, moving the atoms mostly perpendicular to c, with 54% of its kinetic energy on Se (24% on Se3 and 20% on Se2), 25% on Ba and 13% on Ga. Under 40 cm⁻¹ the fit can be off by tens of cm⁻¹, and can hide a weak instability. A mode can be low because its atoms are heavy, so these shares needn't show which atom is held most loosely.", "A separate calculation of its harmonic spectrum, by frozen waves, found no imaginary mode at its own wavevectors.", "The remaining notes are on the crystal's structure and ground state.", "The ground state's band edges weren't searched for again with spin–orbit coupling, so its gap with that may be too wide."]}, "run_times": {"this_property": ["Drawing of randomly displaced supercells: 2 s on 4 vCPUs (AMD EPYC).", "r²SCAN+rVV10 single point, 40 runs: from 38 s (168 atoms, 1 k-point) to 6.2 min (210 atoms, 2×2×2 k-mesh) on 16 vCPUs, summing to 59 min.", "r²SCAN DFPT permittivity and Born charges with their ground state (42 atoms, 12 k-points, further k-points of its own for the field's response): 3.3 min on 16 vCPUs (AMD EPYC).", "phono3py and FourPhonon, phonon Boltzmann transport with three-phonon scattering and randomly sampled four-phonon processes, after a fit of force constants to given forces (42 atoms, 81 three-phonon q-points): 4.9 min on 16 vCPUs (AMD EPYC).", "Together these used 18 vCPU-hours."]}}